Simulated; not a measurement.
{"formula": "Cu2CdSiTe2Se2", "space_group": "Fmm2", "property": "surface energy and band edges", "of": {"face": "(1 1 3)", "terminations": ["Cu, with Se at 0.29 Å beneath it as cut", "Te, with Si at 0.62 Å beneath it as cut"]}, "method": {"name": "r²SCAN+rVV10 on a slab, with HSE06 for the band edges that are marked so", "program": "dft", "known_error": "In our tests on ten faces, ionisation energies were on average 0.4 eV off in HSE06 and 0.8 in r²SCAN, and up to 1.1 and 1.7 too low (MgO), and seven faces' affinities 0.3 and 0.4 eV off on average, and up to 0.9 and 1.2; the surface energy is untested."}, "notes": ["The cut breaks 4.8 Cu–Te (2.55 Å), 1.6 Cd–Se (2.70 Å), 1.6 Cu–Se (2.42 Å) and 1.6 Si–Te (2.52 Å) bonds per nm², for the two new faces together.", "The slab's two sides differ, so its energy and stress are their means, and any pair of numbers is in the order of the terminations.", "The slab is bare and stoichiometric. A learned potential (PET-OMat) chose its cut and starting positions, from which r²SCAN+rVV10 relaxed it, with its middle held. A reconstruction may have been missed.", "The values leave out spin–orbit coupling.", "The remaining notes are on the crystal's structure and ground state.", "r²SCAN+rVV10 puts Cu's and Ag's filled d levels too high, so such a compound's gap is typically 0.6 to 1.1 eV too narrow, and can close."], "caution": "Some of these results are doubtful; see the notes after them.", "values": {"mean_surface_energy_J_per_m2": 0.52, "ionisation_energy_eV": [5.02, 4.79], "electron_affinity_eV": [4.44, 4.21], "ionisation_energy_hse06_eV": [5.47, 5.17], "electron_affinity_hse06_eV": [4.29, 3.99], "mean_tensile_surface_stress_averaged_over_directions_N_per_m": 0.4, "outer_atoms_move_out_from_slab_middle_A": [{"Cu": -1.07}, {"Te": 0.07}]}, "structure": {"cell": {"a": 8.347, "b": 8.419, "c": 11.27}, "sites": [["Cu", "8b", 0.25, 0.25, 0], ["Cd", "4a", 0, 0, 0.2271], ["Si", "4a", 0, 0, 0.7296], ["Te", "8c", 0, 0.2308, 0.8715], ["Se", "8d", 0.2215, 0, 0.6047]], "relaxed_in": "r²SCAN+rVV10", "starting_structure": "a calculated one from the Open Quantum Materials Database", "slab": {"atoms": 48, "thickness_A": 19.0, "surface_cell": {"a": 5.93, "b": 10.92, "gamma": 105.3}}}, "ground_state": {"method": "r²SCAN+rVV10", "program": "dft", "energy_above_hull_meV_per_atom": 32, "magnetic_order": "none"}, "notes_on_the_results": {"notes": ["Relaxing moves Cu atoms by up to 1.2 Å, so the values are of a face that has rearranged, and may no longer end as it was cut.", "Another cut of this face, which the learned potential puts about as low or lower, wasn't calculated to the end or failed a check."]}, "run_times": {"this_property": ["The learned potential PET-OMat, first guess at the structure, which DFT may not use (8 atoms): 11 s on 4 vCPUs (AMD EPYC).", "The learned potential PET-OMat, screening and relaxations of candidate slabs, 4 runs (at most 128 atoms): from 43 s (1 face) to 5.2 min (13 faces) on 16 vCPUs (AMD EPYC), summing to 9.0 min.", "r²SCAN+rVV10 single point, 19 runs: from 23 s (8 atoms, 1,024 k-points) to 9.8 min (96 atoms, 25 k-points, cell with vacuum) on 16 vCPUs (Intel Xeon), summing to 46 min.", "r²SCAN+rVV10 single point, 6 runs: from 22 s (8 atoms, 128 k-points) to 1.7 min (16 atoms, 84 k-points) on 4 vCPUs, summing to 5.3 min.", "r²SCAN+rVV10 relaxation in a fixed cell, 6 runs (cell with vacuum): from 68 s (24 atoms, 16 k-points, 6 steps) to 6.0 min (64 atoms, 12 k-points, 6 steps) on 16 vCPUs (Intel Xeon), summing to 17 min.", "r²SCAN+rVV10 single point with band energies, 3 runs (cell with vacuum): from 84 s (40 atoms, 16 k-points, bands at 20 k-points) to 3.2 min (48 atoms, 15 k-points, bands at 22 k-points) on 16 vCPUs (Intel Xeon), summing to 7.7 min.", "r²SCAN+rVV10 single point with band energies, 2 runs (8 atoms, bands at 1 k-point): 15 s (75 k-points) and 20 s (5×5×5 k-mesh) on 4 vCPUs (Intel Xeon).", "HSE06 single point with band energies (8 atoms, 75 k-points, bands at 1 k-point): 29 s on 16 vCPUs (Intel Xeon).", "HSE06 single point, 3 runs (cell with vacuum): from 2.5 min (24 atoms, 9 k-points) to 6.4 min (48 atoms, 6 k-points) on 16 vCPUs (Intel Xeon), summing to 12 min.", "Together these used 25 vCPU-hours.", "These runs were for 6 cuts of its faces together."]}}